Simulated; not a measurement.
{"formula": "MgCuGa", "space_group": "Pnma", "property": "orbital make-up of the electronic states", "method": {"name": "r²SCAN, with Löwdin's projections of the states", "program": "our DFT code", "known_error": "In our tests on 61 crystals, our DFT code and VASP agreed within 0.05 eV on a centre and 1 point on a share nine times in ten, but another choice of orbitals often changes a share by 10 to 60% of itself, and typically moves a centre by 0.1 eV, or by 0.3 for an early metal's d and 0.7 for a metal's p."}, "notes": ["Our DFT code projects the states on free atoms' orbitals, made orthogonal by Löwdin's method, and our own script averages over energy, so counts and shares are approximate.", "A shell's centre is the mean energy of the middle 80% of its filled states, over all its element's atoms, and its marks are the means around their 10% and 90% points. Its count includes its share of the bonds, so a formally empty shell has one too.", "Energies are from the Fermi level, and states are counted down to −12 eV, or −17 for Ga 4s and Ga 4p. A shell may have gaps between its marks, so its centre is a mean and needn't be a level. Weight in a distant band can pull a mark far out, and the centre too.", "Densities of states are of both spins, and are converged to about 5%, except beside narrow peaks and in dips. Those at the Fermi level are averaged over about 0.1 eV, so beside a steep edge they take in its tail.", "The rest of the states lies in shells that aren't named, such as most elements' outer s, or in no orbital, as between the atoms. Most metals' empty p shells aren't projected on, so their neighbours' counts and shares take in part of that weight."], "caution": "The crystal's structure or ground state is in some doubt; see the notes after the results.", "values": {"filled_shells": {"Cu 3d": {"electrons_per_atom": 9.8, "centre_eV": -3.61, "lower_mark_eV": -4.3, "upper_mark_eV": -2.9}, "Ga 4s": {"electrons_per_atom": 1.4, "centre_eV": -6.6, "lower_mark_eV": -9.5, "upper_mark_eV": -1.8}, "Ga 4p": {"electrons_per_atom": 3.0, "centre_eV": -3.22, "lower_mark_eV": -6.9, "upper_mark_eV": -0.6}}, "states_at_the_fermi_level_per_eV_per_atom": 0.29, "mean_states_per_eV_per_atom_in_ranges_from_the_fermi_level": {"−1.5 to 0 eV": 0.33, "−0.3 to 0 eV": 0.3, "0 to 0.3 eV": 0.29, "0 to 1.5 eV": 0.24}, "shares_at_the_fermi_level_percent": {"Ga 4p": 55, "Cu 3d": 9, "Ga 4s": 6, "the rest": 29}, "states_at_the_fermi_level_per_eV_per_atom_of_its_element": {"Cu 3d": 0.08, "Ga 4s": 0.053, "Ga 4p": 0.48}}, "structure": {"cell": {"a": 6.292, "b": 3.97, "c": 7.6}, "sites": [["Mg", "4c", -0.0262, 0.25, 0.1743], ["Cu", "4c", 0.2242, 0.25, 0.6436], ["Ga", "4c", 0.3438, 0.25, 0.9515]], "relaxed_in": "r²SCAN", "starting_structure": "a calculated one from the Open Quantum Materials Database"}, "ground_state": {"method": "r²SCAN", "program": "our DFT code", "energy_above_hull_meV_per_atom": 38, "magnetic_order": "none"}, "notes_on_the_results": {"notes": ["Within 1.5 eV of the Fermi level the density of states, per eV and atom and averaged over about 0.1 eV, is highest (0.38) at the lower end of that range. Within 1.5 eV of the Fermi level it is lowest (0.19) at +1.05 eV.", "The remaining notes are on the crystal's structure and ground state.", "The crystal's relaxation moved far from the starting structure.", "The crystal lies 38 meV per atom above another structure of this formula, one from our own calculations in space group Cmcm."]}, "run_times": {"this_property": ["Our DFT code, r²SCAN single point with density of states (12 atoms, 270 k-points, 1,683-point k-mesh for the density of states): 20 s on 16 vCPUs (AMD EPYC)."]}}